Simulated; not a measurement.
{"formula": "Ba2GaBiSb", "space_group": "Pmmn", "property": "plasma frequency and Fermi velocity", "method": {"name": "r²SCAN+rVV10", "program": "The DFT code and BoltzTraP2 26.3.1", "known_error": "In our tests on 28 metals, its plasma frequencies missed the measured ones by 13% in the median and were mostly too high, most of all in the magnets Fe and FeSn, at 1.7 and 2.6 times the measured."}, "notes": ["BoltzTraP2 interpolated the bands from 1110 irreducible k-points. The sums over the Fermi surface are at 300 K, without spin–orbit coupling. The plasma frequency is Drude's, unscreened. All electrons are taken to have one mean free path λ, which isn't calculated. Correlations that make electrons heavier are left out."], "structure": {"origin_choice": 2, "cell": {"a": 5.051, "b": 9.007, "c": 8.312}, "sites": [["Ba", "4e", 0.25, 0.0017, 0.2318], ["Ga", "2a", 0.25, 0.25, 0.5779], ["Bi", "2b", 0.25, 0.75, 0.5734], ["Sb", "2a", 0.25, 0.25, 0.8942]], "relaxed_in": "r²SCAN+rVV10", "starting_structure": "a calculated one from the Alexandria database"}, "values": {"plasma_frequency_eV": 3.16, "rms_fermi_velocity_1e5_m_per_s": 5.76, "resistivity_times_mean_free_path_1e-16_ohm_m2": 33.3, "lowest_plasma_frequency_eV": 0.99, "highest_plasma_frequency_eV": 4.92, "resistivity_times_mean_free_path_along_best_axis_1e-16_ohm_m2": 16.1, "resistivity_times_mean_free_path_along_worst_axis_1e-16_ohm_m2": 183}, "ground_state": {"method": "r²SCAN+rVV10", "program": "dft", "energy_above_hull_meV_per_atom": 66, "magnetic_order": "none"}, "notes_on_the_results": {"notes": ["The plasma frequency is 4.92 eV along a, 2.21 along b and 0.99 along c, with a root mean square of 3.16. On their own k-mesh, these sums have 0.44 states per eV and atom at the Fermi level.", "The resistivity times λ is 16.1 × 10⁻¹⁶ Ω m² along a, 44.3 along b and 183 along c, with a harmonic mean of 33.3.", "The remaining notes are on the crystal's structure and ground state.", "The crystal's relaxation began in space group P2_1/m with 10 atoms in the primitive cell, and ended within 0.03 Å of the higher symmetry of space group Pmmn."]}, "run_times": {"this_property": ["r²SCAN+rVV10 single point with band energies, 7 runs (10 atoms, 128 k-points): from 14 s (bands at 64 k-points) to 58 s (bands at 1,110 k-points) on 16 vCPUs (AMD EPYC), summing to 3.4 min.", "BoltzTraP2, band interpolation and Boltzmann transport, 4 runs (10 atoms): from 2 s (4 bands, 64 irreducible k-points) to 5 s (4 bands, 1,110 irreducible k-points) on 4 vCPUs (AMD EPYC), summing to 14 s.", "Together these used 55 vCPU-minutes."]}}